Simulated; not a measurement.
{"formula": "NaCuZr2F11", "space_group": "P-1", "property": "orbital make-up of the electronic states", "method": {"name": "r²SCAN+U (U = 3 eV on Cu), with Löwdin's projections of the states", "program": "our DFT code", "known_error": "In our tests on eleven compounds of Cr to Ni, VASP's U, which acts on other orbitals than our DFT code's, gave the d states 1 to 9 points more of the valence edge, in one made the lowest empty state another band's, and moved the d states' centre up by up to 0.4 eV and the anion's p down by up to 0.6 in the five where those were compared, while another choice of orbitals often changes a share by 10 to 60% of itself."}, "notes": ["Our DFT code projects the states on free atoms' orbitals, made orthogonal by Löwdin's method, and our own script averages over energy, so counts and shares are approximate.", "A shell's centre is the mean energy of the middle 80% of its filled states, over all its element's atoms, and its marks are the means around their 10% and 90% points. Its count includes its share of the bonds, so a formally empty shell has one too.", "What a shell has below the lowest energy that is counted, as in the 2s bands of N, O and F, is left out, so its count can be short.", "Energies are from the valence-band top, and states are counted down to −12 eV. A shell may have gaps between its marks, so its centre is a mean and needn't be a level. Weight in a distant band can pull a mark far out, and the centre too.", "The U lowers the filled states of the shell that it acts on and raises the empty ones, so these figures depend on its size.", "The shares of the highest filled and the lowest empty state are means over any states that are degenerate with them. Those within 0.3 eV can differ, since a flatter band nearby can outweigh that state.", "The rest of the states lies in shells that aren't named, such as most elements' outer s, or in no orbital, as between the atoms. Most metals' empty p shells aren't projected on, so their neighbours' counts and shares take in part of that weight.", "The remaining notes are on the crystal's structure and ground state.", "In our tests on five chlorides and bromides, the gap in r²SCAN with a U was up to 1.5 eV too narrow. We have tested no fluoride, whose gap may be several eV too narrow.", "r²SCAN+U can choose the wrong magnetic order, or give one to a crystal that really has none."], "caution": "The crystal's structure or ground state is in some doubt; see the notes after the results.", "structure": {"cell": {"a": 5.44, "b": 5.768, "c": 7.669, "alpha": 110.64, "beta": 96.41, "gamma": 106.45}, "sites": [["Na", "1a", 0, 0, 0], ["Cu", "1g", 0, 0.5, 0.5], ["Zr", "2i", 0.4861, 0.2677, 0.7637], ["F", "1f", 0.5, 0, 0.5], ["F", "2i", 0.2004, 0.9286, 0.7205], ["F", "2i", 0.203, 0.3786, 0.6509], ["F", "2i", 0.2521, 0.5088, 0.346], ["F", "2i", 0.2256, 0.8021, 0.1139], ["F", "2i", 0.3598, 0.3305, 0.0277]], "relaxed_in": "r²SCAN+U (U = 3 eV on Cu)", "starting_structure": "a calculated one from the Materials Project"}, "values": {"filled_shells": {"Cu 3d": {"electrons_per_atom": 9.1, "centre_eV": -2.47, "lower_mark_eV": -4.9, "upper_mark_eV": -0.6}, "Zr 4d": {"electrons_per_atom": 1.5, "centre_eV": -3.74, "lower_mark_eV": -5.0, "upper_mark_eV": -2.2}, "F 2p": {"electrons_per_atom": 5.6, "centre_eV": -2.62, "lower_mark_eV": -4.5, "upper_mark_eV": -1.4}}, "shares_within_0.3_eV_of_the_valence_band_top_percent": {"Cu 3d": 62, "F 2p": 34, "Zr 4d": 1, "the rest": 3}, "shares_within_0.3_eV_of_the_conduction_band_bottom_percent": {"Cu 3d": 80, "F 2p": 14, "Zr 4d": 2, "the rest": 4}, "shares_of_the_highest_filled_state_percent": {"Cu 3d": 61, "F 2p": 35, "Zr 4d": 1, "the rest": 3}, "shares_of_the_lowest_empty_state_percent": {"Cu 3d": 80, "F 2p": 13, "Zr 4d": 3, "the rest": 4}, "other_spins_edge_below_the_valence_band_top_eV": 0.59, "other_spins_edge_above_the_conduction_band_bottom_eV": 2.55, "top_and_bottom_have_opposite_spins": false}, "ground_state": {"method": "r²SCAN+U", "program": "our DFT code", "energy_above_hull_meV_per_atom": 11, "magnetic_order": "ferromagnetic", "kind_of_order_is_decided_in_this_method": false}, "notes_on_the_results": {"notes": ["The remaining notes are on the crystal's structure and ground state.", "The magnetic order is undecided, since the lowest states are too close to rank with confidence.", "The electrons with a U may settle in several states, and this is the lowest that a search found in this cell."]}, "run_times": {"this_property": ["Our DFT code, r²SCAN+U single point with density of states (15 atoms, 100 k-points, 968-point k-mesh for the density of states, spin-polarised): 98 s on 16 vCPUs (AMD EPYC)."]}}